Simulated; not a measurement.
{"material": "amorphous SiO₂/largely crystalline HfO₂ with an oxide layer of 75% Po and 25% Ra", "family": "dipole layers between amorphous silica and largely crystalline hafnia", "design": {"dopant": "Ra", "codopant": "Po", "share": 75}, "added_cations_1e14_per_cm2": {"Po": 5.44, "Ra": 1.81}, "method": "Learned potentials made this structure. NEP89 quenched the two films, and PET-MAD relaxed them, and then, with every mass set to 25 u, melted the middle of the stack at 5000 K, held it at 3200 K for 4.5 ps, cooled it to 1400 K in 9 ps and then to 100 K, and relaxed it. r²SCAN at 500 eV (PAW, Γ point, dipole correction) then relaxed it for up to 12 steps, towards 0.12 eV/Å. Atoms tagged 0 stayed where the potentials put them, and those tagged 2 moved as one body. The undoped stacks' and crystalline oxides' values were calculated beforehand in the DFT code, with the same PAW files. A threshold shift is the vacuum step of a blank, which is the same stack with a layer of HfO₂, less this stack's.", "check_against_measurements": "This method missed its check: for six elements, differences between mean shifts were 0.32 V off, where 0.25 was allowed and predicting no change gives 0.44. That supports a large change's direction, and not its size. The other quantities are unchecked. No measured shift was compared for Po. No measured shift was compared for Ra.", "limits": "There is no silicon channel, gate metal or fixed charge, and the layer was put at the interface by hand. The potentials have no explicit long-range electrostatics. PET-MAD's energies favour large dipoles more than r²SCAN's do, so it probably exaggerates differences between layers. The slab's free faces can set its gap. The melt's height is fixed by an assumed volume for each oxide, which the added thickness mostly repeats.", "note": "This is one small glass. Its step scatters from glass to glass by 0.6 to 1.2 V, depending on the layer, so only the mean of many is a prediction. A state's shares are as the DFT code divides it among the atoms, and another division would give other shares.", "zero_of_the_shifts": "The blank only adds HfO₂ to HfO₂, which should shift nothing, yet its vacuum step lies 0.26 ± 0.05 V from that of the stack with no layer, for an unknown cause. So the zero of these shifts is unsure by about that much, and those from the blank were mostly more negative than the measured ones.", "threshold_shift_of_all_cells_V": {"mean": -1.266, "standard_error": 0.074, "cells": 126, "mean_from_the_stack_with_no_layer": -0.997}, "r2SCAN": {"vacuum_step_hafnia_less_silica_eV": 0.979, "slab_gap_eV": 2.142, "highest_filled_state_shares": {"O": 0.92, "Si": 0.03, "Hf": 0.02, "Ra": 0.03, "Po": 0.0}, "lowest_empty_state_shares": {"O": 0.5, "Si": 0.04, "Hf": 0.0, "Ra": 0.0, "Po": 0.46}, "threshold_shift_V": -2.318, "largest_force_left_eV_per_angstrom": 0.082, "dopants": {"Po": {"effective_coordination_number": 3.7, "oxygen_bond_angstrom": 2.082, "share_of_its_oxygens_on_Si": 0.55, "share_of_its_oxygens_on_Hf": 0.25}, "Ra": {"effective_coordination_number": 4.83, "oxygen_bond_angstrom": 2.825, "share_of_its_oxygens_on_Si": 0.55, "share_of_its_oxygens_on_Hf": 0.36}}, "Si_O_Si_bridges": 40, "oxygens_on_one_Si": 16, "O_O_bonds": 0}, "structure_from_the_learned_potentials": {"cell_angstrom": [10.5, 10.5, 30.0], "elements": "O Si O O O O Si O O O Si O O O Si O O Si O Si O Si O O O Si O Si Si O Si Si O O O O Si O O O O O Si O O O O O Si Si Si Si O O O O O O O O Si O O Si Si Si O O Si O Si O Hf O O O Hf Hf Hf O O O Hf Hf O O O Hf Hf O O Hf O O O O Hf O O Hf Hf Hf O O O O O O Hf O Hf O O O O O Hf O Hf Hf O Hf O Hf O O O O O O Hf O Hf O O O O O Hf Hf O O O O Ra O O O Po O Po O O Ra O O O O Po O O O O Po Po Po", "tags": "1010111101100101101110101000101111011100001000010010101001000001011011002222222111221221121211111221122211222111212121212121212122112212121112111111111111111111111111", "positions_angstrom": [[0.272, 1.353, 15.286], [9.276, 6.598, 8.849], [1.171, 9.925, 9.941], [2.996, 5.014, 5.132], [2.808, 3.089, 12.772], [6.485, 1.315, 11.355], [4.083, 4.739, 10.94], [10.113, 1.592, 12.851], [1.563, 6.036, 6.863], [8.808, 6.19, 10.34], [10.163, 2.416, 11.476], [9.256, 2.443, 7.416], [2.486, 1.594, 8.856], [5.218, 4.276, 12.026], [8.118, 1.306, 7.306], [7.988, 9.852, 10.556], [5.846, 6.701, 13.153], [5.619, 5.34, 8.403], [3.254, 0.747, 11.249], [2.587, 0.089, 9.95], [10.104, 4.057, 11.478], [3.418, 9.474, 7.386], [10.317, 5.504, 17.347], [8.483, 7.932, 8.331], [6.423, 4.298, 14.359], [4.455, 5.193, 5.835], [5.246, 6.572, 5.473], [1.819, 4.564, 6.199], [3.144, 1.483, 12.749], [4.248, 5.209, 7.493], [0.412, 0.447, 13.874], [1.807, 2.969, 9.636], [8.097, 6.28, 15.841], [3.151, 3.782, 9.957], [0.328, 7.123, 8.795], [6.368, 0.709, 19.403], [4.365, 0.521, 17.337], [3.966, 5.073, 14.183], [0.644, 3.569, 8.704], [4.739, 2.2, 7.549], [10.146, 8.079, 6.421], [4.772, 8.794, 6.81], [6.118, 0.815, 12.904], [6.522, 4.073, 7.884], [7.016, 1.912, 6.272], [3.622, 9.763, 8.989], [6.17, 6.789, 7.931], [8.535, 5.494, 12.908], [5.922, 2.996, 6.793], [5.887, 7.631, 6.557], [7.665, 0.916, 10.294], [8.675, 8.676, 6.905], [2.04, 0.805, 13.671], [8.685, 10.321, 6.954], [1.119, 2.175, 10.825], [0.257, 4.085, 6.096], [2.465, 3.141, 6.721], [7.196, 1.4, 13.947], [2.119, 8.528, 7.239], [7.323, 1.287, 8.72], [10.026, 3.853, 7.55], [3.101, 0.407, 6.653], [5.366, 3.873, 5.533], [9.596, 5.609, 11.726], [0.922, 7.451, 7.302], [2.646, 4.674, 13.265], [2.96, 5.501, 11.831], [9.201, 5.213, 7.95], [5.407, 5.154, 13.433], [5.098, 5.5, 9.907], [3.167, 1.871, 7.401], [7.318, 8.254, 6.067], [9.621, 2.426, 23.338], [8.266, 9.43, 24.799], [3.015, 5.926, 24.809], [8.266, 5.926, 24.8], [9.634, 5.925, 23.332], [6.964, 4.173, 24.438], [9.634, 9.427, 23.33], [9.381, 5.936, 21.219], [8.545, 8.236, 12.668], [6.852, 9.389, 21.037], [1.719, 7.676, 24.439], [6.971, 7.676, 24.43], [1.247, 3.941, 19.497], [8.207, 0.69, 22.848], [5.816, 2.428, 24.867], [10.312, 2.43, 19.389], [7.992, 7.694, 20.737], [2.958, 4.168, 22.858], [1.294, 1.146, 19.639], [1.711, 0.678, 24.446], [5.111, 1.99, 17.484], [4.146, 9.426, 21.179], [6.802, 5.96, 20.89], [0.694, 9.63, 12.68], [5.454, 9.336, 19.46], [0.563, 2.426, 24.868], [5.486, 4.174, 23.054], [5.392, 2.565, 19.377], [2.843, 4.33, 20.705], [4.381, 5.926, 23.336], [0.238, 4.174, 23.055], [5.826, 5.931, 24.858], [3.852, 0.358, 18.991], [9.349, 2.462, 21.196], [2.97, 7.678, 22.854], [5.485, 0.68, 23.054], [4.369, 2.428, 23.345], [9.201, 0.594, 19.25], [2.826, 0.523, 20.71], [4.126, 5.922, 21.178], [5.827, 9.425, 24.86], [8.159, 8.834, 16.688], [5.496, 7.678, 23.042], [6.013, 9.664, 12.958], [6.964, 0.679, 24.437], [6.778, 2.504, 21.015], [4.381, 9.428, 23.338], [0.069, 9.345, 19.425], [3.007, 2.429, 24.827], [2.722, 7.656, 20.655], [8.208, 4.167, 22.85], [7.849, 4.227, 20.795], [0.574, 5.93, 24.863], [1.598, 5.957, 20.959], [3.015, 9.429, 24.81], [3.856, 2.409, 21.024], [0.237, 0.68, 23.055], [2.956, 0.69, 22.859], [5.438, 6.01, 19.283], [1.33, 7.606, 19.083], [1.713, 4.173, 24.445], [8.258, 2.428, 24.818], [5.751, 6.23, 17.288], [0.248, 7.677, 23.045], [6.587, 4.158, 19.078], [8.221, 7.678, 22.845], [7.865, 0.667, 20.765], [0.126, 5.955, 19.499], [9.38, 9.414, 21.2], [0.573, 9.424, 24.861], [4.061, 4.307, 19.13], [4.128, 7.65, 19.244], [10.489, 7.045, 15.074], [1.363, 4.933, 14.118], [5.332, 9.683, 17.356], [9.889, 9.791, 14.639], [10.194, 8.752, 11.241], [4.646, 1.337, 13.305], [8.601, 4.432, 17.073], [9.176, 3.709, 15.151], [9.376, 7.654, 19.275], [2.039, 2.89, 16.33], [1.603, 9.39, 20.836], [9.178, 4.327, 19.298], [0.173, 9.786, 17.431], [8.966, 1.879, 10.548], [8.055, 3.399, 13.546], [9.833, 2.649, 17.463], [3.161, 0.665, 16.354], [6.673, 7.747, 19.146], [0.244, 6.746, 11.945], [9.267, 0.26, 16.389], [6.756, 8.158, 11.832], [6.617, 7.673, 16.123]]}, "structure_after_r2SCAN": {"cell_angstrom": [10.5, 10.5, 30.0], "elements": "O Si O O O O Si O O O Si O O O Si O O Si O Si O Si O O O Si O Si Si O Si Si O O O O Si O O O O O Si O O O O O Si Si Si Si O O O O O O O O Si O O Si Si Si O O Si O Si O Hf O O O Hf Hf Hf O O O Hf Hf O O O Hf Hf O O Hf O O O O Hf O O Hf Hf Hf O O O O O O Hf O Hf O O O O O Hf O Hf Hf O Hf O Hf O O O O O O Hf O Hf O O O O O Hf Hf O O O O Ra O O O Po O Po O O Ra O O O O Po O O O O Po Po Po", "tags": "1010111101100101101110101000101111011100001000010010101001000001011011002222222111221221121211111221122211222111212121212121212122112212121112111111111111111111111111", "positions_angstrom": [[0.343, 1.582, 15.383], [9.276, 6.598, 8.849], [1.152, 9.895, 9.917], [2.996, 5.014, 5.132], [2.726, 3.181, 12.688], [6.392, 1.345, 11.283], [4.041, 4.761, 10.936], [10.072, 1.845, 12.947], [1.563, 6.036, 6.863], [8.803, 6.256, 10.346], [10.116, 2.569, 11.524], [9.256, 2.443, 7.416], [2.486, 1.594, 8.856], [5.174, 4.363, 12.045], [8.118, 1.306, 7.306], [8.047, 9.956, 10.587], [5.715, 6.827, 13.124], [5.619, 5.34, 8.403], [3.184, 0.783, 11.239], [2.556, 0.078, 9.947], [10.131, 4.2, 11.468], [3.418, 9.474, 7.386], [10.406, 5.707, 17.471], [8.483, 7.932, 8.331], [6.313, 4.481, 14.408], [4.455, 5.193, 5.835], [5.246, 6.572, 5.473], [1.819, 4.564, 6.199], [3.071, 1.576, 12.73], [4.248, 5.209, 7.493], [0.36, 0.69, 13.969], [1.789, 2.96, 9.654], [8.152, 6.459, 15.944], [3.143, 3.77, 9.944], [0.328, 7.123, 8.795], [6.351, 0.937, 19.528], [4.301, 0.665, 17.469], [3.828, 5.173, 14.132], [0.644, 3.569, 8.704], [4.739, 2.2, 7.549], [10.146, 8.079, 6.421], [4.772, 8.794, 6.81], [6.05, 0.917, 12.861], [6.522, 4.073, 7.884], [7.016, 1.912, 6.272], [3.622, 9.763, 8.989], [6.17, 6.789, 7.931], [8.448, 5.575, 12.881], [5.922, 2.996, 6.793], [5.887, 7.631, 6.557], [7.655, 0.998, 10.316], [8.675, 8.676, 6.905], [2.001, 0.892, 13.672], [8.685, 10.321, 6.954], [1.026, 2.192, 10.809], [0.257, 4.085, 6.096], [2.465, 3.141, 6.721], [7.128, 1.531, 13.863], [2.119, 8.528, 7.239], [7.323, 1.287, 8.72], [10.026, 3.853, 7.55], [3.101, 0.407, 6.653], [5.366, 3.873, 5.533], [9.58, 5.726, 11.777], [0.922, 7.451, 7.302], [2.511, 4.77, 13.204], [2.895, 5.561, 11.751], [9.201, 5.213, 7.95], [5.295, 5.272, 13.444], [5.075, 5.499, 9.892], [3.167, 1.871, 7.401], [7.318, 8.254, 6.067], [9.629, 2.637, 23.464], [8.274, 9.641, 24.925], [3.024, 6.136, 24.935], [8.274, 6.136, 24.926], [9.642, 6.136, 23.458], [6.973, 4.384, 24.564], [9.642, 9.638, 23.456], [9.397, 6.144, 21.332], [8.446, 8.333, 12.722], [6.865, 9.597, 21.135], [1.727, 7.886, 24.565], [6.979, 7.887, 24.556], [1.283, 4.094, 19.664], [8.216, 0.901, 22.974], [5.824, 2.639, 24.993], [10.341, 2.62, 19.527], [8.02, 7.911, 20.848], [2.966, 4.379, 22.984], [1.258, 1.265, 19.796], [1.72, 0.889, 24.572], [4.944, 2.188, 17.65], [4.165, 9.634, 21.306], [6.824, 6.174, 20.988], [0.514, 9.885, 12.65], [5.468, 9.537, 19.569], [0.572, 2.637, 24.994], [5.495, 4.384, 23.18], [5.399, 2.788, 19.51], [2.873, 4.536, 20.845], [4.39, 6.137, 23.462], [0.246, 4.384, 23.182], [5.834, 6.142, 24.984], [3.789, 0.431, 19.098], [9.361, 2.664, 21.306], [2.978, 7.889, 22.98], [5.494, 0.891, 23.18], [4.378, 2.638, 23.471], [9.179, 0.814, 19.328], [2.836, 0.699, 20.852], [4.144, 6.133, 21.307], [5.835, 9.635, 24.986], [8.267, 9.059, 16.818], [5.505, 7.888, 23.168], [5.924, 9.761, 12.931], [6.973, 0.89, 24.563], [6.78, 2.727, 21.149], [4.389, 9.638, 23.464], [0.124, 9.58, 19.576], [3.016, 2.64, 24.953], [2.76, 7.86, 20.794], [8.217, 4.378, 22.976], [7.873, 4.437, 20.925], [0.583, 6.14, 24.989], [1.624, 6.159, 21.072], [3.023, 9.64, 24.936], [3.865, 2.6, 21.108], [0.246, 0.891, 23.181], [2.965, 0.9, 22.985], [5.462, 6.211, 19.403], [1.371, 7.835, 19.228], [1.721, 4.384, 24.571], [8.266, 2.639, 24.944], [5.792, 6.396, 17.406], [0.257, 7.888, 23.171], [6.639, 4.343, 19.171], [8.229, 7.889, 22.971], [7.867, 0.88, 20.886], [0.162, 6.178, 19.635], [9.393, 9.652, 21.302], [0.582, 9.634, 24.987], [4.095, 4.543, 19.263], [4.168, 7.846, 19.374], [10.559, 7.449, 15.324], [1.211, 5.06, 14.005], [5.36, 9.898, 17.473], [9.848, 10.055, 14.716], [10.077, 8.867, 11.311], [4.585, 1.465, 13.247], [8.686, 4.637, 17.236], [8.92, 3.657, 15.32], [9.422, 7.871, 19.403], [2.189, 3.141, 16.474], [1.618, 9.574, 21.015], [9.213, 4.532, 19.417], [0.258, 9.994, 17.542], [8.88, 2.041, 10.625], [7.951, 3.568, 13.651], [9.902, 2.849, 17.578], [3.139, 0.764, 16.43], [6.726, 7.964, 19.216], [0.178, 6.902, 11.993], [9.376, 0.516, 16.548], [6.675, 8.226, 11.9], [6.727, 7.863, 16.337]]}, "run_times": ["melt and quench of 2 cells with the learned potential PET-MAD, 64 runs (166 atoms): 2,063 to 6,003 s each on 4 vCPUs (AMD EPYC, Intel Xeon).", "r²SCAN relaxation, 128 runs (166 atoms): 557 to 3,109 s each on 16 vCPUs (AMD EPYC, Intel Xeon).", "HSE06 single point, 4 runs (166 atoms): 847 to 1,569 s each on 16 vCPUs (AMD EPYC, Intel Xeon)."]}